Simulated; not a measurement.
{"formula": "Mn2Co2IrPtGa2", "space_group": "P-4m2", "property": "Bader charges", "method": {"name": "r²SCAN, with Bader's analysis of the density", "program": "our DFT code", "known_error": "In our tests on over 100 crystals, our DFT code's and VASP's mean charges of an element differed by 0.01 e in the median, and by about 0.3 e at most, in perchlorates, where our DFT code's match a calculation with all the electrons."}, "notes": ["A Bader charge is not an oxidation state: in a salt it's usually smaller, and in an alloy it also counts how the atoms share the space.", "Our own script averages the atoms' charges, and gives any maximum of the density on a bond between two like atoms of a non-metal or metalloid to those atoms.", "Electrons between the atoms, as in an electride, count as an atom's unless the density has a maximum there.", "The values leave out spin–orbit coupling.", "The remaining notes are on the crystal's structure and ground state.", "r²SCAN can give a metal moments that are too large, or that the real one lacks, and can choose the wrong order."], "values": {"mean_charges_e": {"Mn": 0.8, "Co": 0.01, "Ir": -1.36, "Pt": -1.34, "Ga": 0.55}, "mean_basin_volumes_Å3": {"Mn": 9.9, "Co": 11.8, "Ir": 19.5, "Pt": 19.6, "Ga": 11.1}}, "structure": {"cell": {"a": 4.207, "c": 5.925}, "sites": [["Mn", "2g", 0, 0.5, 0.2464], ["Co", "1a", 0, 0, 0], ["Co", "1c", 0.5, 0.5, 0.5], ["Ir", "1b", 0.5, 0.5, 0], ["Pt", "1d", 0, 0, 0.5], ["Ga", "2g", 0, 0.5, 0.7534]], "relaxed_in": "r²SCAN", "starting_structure": "a calculated one from the Open Quantum Materials Database"}, "ground_state": {"method": "r²SCAN", "program": "our DFT code", "energy_above_hull_meV_per_atom": 0, "magnetic_order": "ferromagnetic"}, "run_times": {"this_property": ["Our DFT code, r²SCAN single point with Bader charges (8 atoms, 810 k-points, spin-polarised): 2.3 min on 4 vCPUs (AMD EPYC)."]}}